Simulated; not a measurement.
{"formula": "PdSb2", "space_group": "Pa-3", "property": "surface energy and work function", "of": {"face": "(1 1 0)", "terminations": ["PdSb, with Sb at 1.15 Å beneath it as cut", "Sb, with PdSb at 1.15 Å beneath it as cut"]}, "method": {"name": "r²SCAN on a slab", "program": "dft", "known_error": "In our r²SCAN tests, work functions were 0.2 eV too low on average and up to 0.7 (37 faces of 16 crystals), and five elements' mean surface energies within 21% of measurement; compounds' are untested."}, "notes": ["The surface stress is rough: in our test on one face of a metal, it went from 0.8 to 1.9 N/m with the mesh and the thickness.", "The cut breaks 11.6 Pd–Sb (2.70 Å) and 1.7 Sb–Sb (2.85 Å) bonds per nm², for the two new faces together.", "The slab's two sides differ, so its energy and stress are their means, and any pair of numbers is in the order of the terminations.", "The slab is bare and stoichiometric. A learned potential (PET-OMat) chose its cut and starting positions, from which r²SCAN relaxed it, with its middle held. A reconstruction may have been missed, and no other thickness was tried.", "The values leave out spin–orbit coupling."], "values": {"mean_surface_energy_J_per_m2": 0.91, "work_function_eV": [4.49, 4.63], "mean_tensile_surface_stress_averaged_over_directions_N_per_m": 0.3, "outer_atoms_move_out_from_slab_middle_A": [{"Pd": -0.24, "Sb": {"least": -0.32, "greatest": 0.01}}, {"Sb": {"least": 0.06, "greatest": 0.19}}]}, "structure": {"cell": {"a": 6.525}, "sites": [["Pd", "4a", 0, 0, 0], ["Sb", "8c", 0.3741, 0.3741, 0.3741]], "relaxed_in": "r²SCAN", "starting_structure": "a measured one from the Crystallography Open Database", "slab": {"atoms": 36, "thickness_A": 13.8, "surface_cell": {"a": 6.53, "b": 9.23, "gamma": 90.0}}}, "ground_state": {"method": "r²SCAN", "program": "dft", "energy_above_hull_meV_per_atom": 0, "magnetic_order": "none"}, "notes_on_the_results": {"notes": ["Relaxing forms new Sb–Sb bonds of 2.96 Å in place of severed ones.", "Another cut of this face gives 0.91 J/m²."]}, "run_times": {"this_property": ["The learned potential PET-OMat, first guess at the structure, which DFT may not use (12 atoms): 8 s on 4 vCPUs (AMD EPYC).", "The learned potential PET-OMat, screening and relaxations of candidate slabs, 3 runs (at most 112 atoms): from 65 s (1 face) to 8.7 min (8 faces) on 16 vCPUs, summing to 11 min.", "r²SCAN relaxation in a fixed cell, 6 runs (cell with vacuum): from 31 s (36 atoms, 16 k-points, 6 steps) to 12 min (72 atoms, 12 k-points, 9 steps) on 16 vCPUs (AMD EPYC), summing to 18 min.", "r²SCAN single point, 9 runs: from 26 s (36 atoms, 36 k-points, cell with vacuum) to 4.3 min (72 atoms, 24 k-points, cell with vacuum) on 16 vCPUs (AMD EPYC), summing to 13 min.", "r²SCAN single point (12 atoms, 648 k-points): 62 s on 4 vCPUs (AMD EPYC).", "Together these used 11 vCPU-hours.", "These runs were for 6 cuts of its faces together."]}}